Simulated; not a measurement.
{"formula": "Y3Ag3Ge2Si", "space_group": "P-62m", "property": "plasma frequency and Fermi velocity", "method": {"name": "r²SCAN", "program": "The DFT code and BoltzTraP2 26.3.1", "known_error": "In our tests on 28 metals, its plasma frequencies missed the measured ones by 13% in the median and were mostly too high, most of all in the magnets Fe and FeSn, at 1.7 and 2.6 times the measured."}, "notes": ["BoltzTraP2 interpolated the bands from 592 irreducible k-points. The sums over the Fermi surface are at 300 K, without spin–orbit coupling. The plasma frequency is Drude's, unscreened. All electrons are taken to have one mean free path λ, which isn't calculated. Correlations that make electrons heavier are left out."], "caution": "Some of these results are doubtful; see the notes after them.", "values": {"plasma_frequency_eV": 1.25, "rms_fermi_velocity_1e5_m_per_s": 3.59, "resistivity_times_mean_free_path_1e-16_ohm_m2": 124, "lowest_plasma_frequency_eV": 0.82, "highest_plasma_frequency_eV": 1.83, "resistivity_times_mean_free_path_along_best_axis_1e-16_ohm_m2": 62.3, "resistivity_times_mean_free_path_along_worst_axis_1e-16_ohm_m2": 246}, "structure": {"cell": {"a": 7.115, "c": 4.186}, "sites": [["Y", "3f", 0.4157, 0, 0], ["Ag", "3g", 0.7559, 0, 0.5], ["Ge", "2d", "1/3", "2/3", 0.5], ["Si", "1a", 0, 0, 0]], "relaxed_in": "r²SCAN", "starting_structure": "a calculated one from the Open Quantum Materials Database"}, "ground_state": {"method": "r²SCAN", "program": "dft", "energy_above_hull_meV_per_atom": 0, "magnetic_order": "none"}, "notes_on_the_results": {"notes": ["The plasma frequency is 0.82 eV in the ab plane and 1.83 along c, with a root mean square of 1.25. On their own k-mesh, these sums have 0.095 states per eV and atom at the Fermi level.", "The resistivity times λ is 246 × 10⁻¹⁶ Ω m² in the ab plane and 62.3 along c, with a harmonic mean of 124.", "In this method it has few carriers, whose number rests on a slight overlap of the bands, so these figures are only rough."]}, "run_times": {"this_property": ["r²SCAN single point with band energies, 2 runs (9 atoms, 360 k-points): 24 s (bands at 48 k-points) and 34 s (bands at 108 k-points) on 4 vCPUs (AMD EPYC).", "r²SCAN single point with band energies, 5 runs (9 atoms, 360 k-points): from 17 s (bands at 252 k-points) to 43 s (bands at 592 k-points) on 16 vCPUs (AMD EPYC), summing to 2.1 min.", "BoltzTraP2, band interpolation and Boltzmann transport, 4 runs (9 atoms, 5 bands): from 3 s (48 irreducible k-points) to 6 s (592 irreducible k-points) on 4 vCPUs (AMD EPYC), summing to 15 s.", "Together these used 38 vCPU-minutes."]}}